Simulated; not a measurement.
{"formula": "KIrCl2F4", "space_group": "P4_2/mcm", "property": "electric field gradients and quadrupole couplings", "method": {"name": "r²SCAN", "program": "dft", "known_error": "These runs use the DFT code's usual PAW data, as the ground state did."}, "notes": ["The gradients are for atoms at rest. Vzz is the tensor's principal value of largest size. A coupling is the size of eQVzz/h, for the isotope's tabulated quadrupole moment Q (Stone, IAEA, INDC(NDS)-0833, 2021).", "Spin–orbit coupling is left out, which can move the gradients at and beside Ir. In our tests it moved some heavy elements' by next to nothing, and Bi's in Bi₂Se₃ by over half.", "The gradients are those of the magnetic state, whose order, uneven filling of the orbitals or slight distortion can give a site a gradient or an asymmetry that the structure's symmetry forbids. Where it makes a site's atoms differ, the largest is given. An NQR line leaves out the hyperfine field of that order, which would split it.", "The gradient at Ir depends on how its open d shell is filled, which spin–orbit coupling, left out here, can change. In our tests on four salts of Fe with nearly degenerate d orbitals, the splittings were mostly 1.6 to 3 times too large.", "The remaining notes are on the crystal's structure and ground state.", "The ground state's band edges weren't searched for again with spin–orbit coupling, so its gap with that may be too wide. The ground state's two gaps alone don't show whether spin–orbit coupling has inverted the bands.", "With spin–orbit coupling a gap in r²SCAN is usually too narrow, unless the bands are inverted, so it needn't be nearer the real one than the gap without.", "The magnetic orders were compared without spin–orbit coupling, which is strong on Ir, and can change which is lowest.", "r²SCAN can choose the wrong magnetic order, or give one to a crystal that really has none."], "caution": "The crystal's structure or ground state is in some doubt; see the notes after the results.", "structure": {"cell": {"a": 5.561, "c": 10.689}, "sites": [["K", "2b", 0, 0, 0.25], ["Ir", "2c", 0.5, 0.5, 0], ["Cl", "4i", 0.2105, 0.2105, 0], ["F", "8o", 0.3276, 0.3276, 0.3761]], "relaxed_in": "r²SCAN", "starting_structure": "a calculated one, made by putting other elements into a structure from the Materials Project or the Crystallography Open Database and relaxing it with the learned potential PET-OMat"}, "values": {"sites": {"K": {"Vzz_1e21_V_per_m2": -1.12, "asymmetry": 0.0, "isotope": "39K", "quadrupole_coupling_size_MHz": 1.63, "highest_NQR_line_MHz": 0.814}, "Ir": {"Vzz_1e21_V_per_m2": 39.8, "asymmetry": 0.03, "Vzz_axis": "at right angles to c", "isotope": "191Ir", "quadrupole_coupling_size_MHz": 785, "highest_NQR_line_MHz": 393}, "Cl": {"Vzz_1e21_V_per_m2": 21.4, "asymmetry": 0.4, "isotope": "35Cl", "quadrupole_coupling_size_MHz": 42.2, "highest_NQR_line_MHz": 21.7}, "F": {"Vzz_1e21_V_per_m2": 17.8, "asymmetry": 0.29}}}, "ground_state": {"method": "r²SCAN", "program": "dft", "energy_above_hull_meV_per_atom": 28, "magnetic_order": "antiferromagnetic"}, "notes_on_the_results": {"notes": ["Among the atoms of Ir, Vzz lies along 2 different directions.", "By Löwdin's projections in the DFT code, Ir's d orbitals hold 6.64 electrons, and dxy + dx²−y² − (dxz + dyz)/2 − dz² is +0.63, with z along the axis of Vzz. These counts move charge from anions to cations, so they compare only between sites with like neighbours, and to about 0.03 electron. A positive imbalance makes Vzz more positive, but uneven p orbitals, which aren't counted, often outweigh it.", "The gradient at Ir is less sure than the known error says.", "The remaining notes are on the crystal's structure and ground state.", "Without a U, the gap in r²SCAN of a compound with moments on an open d shell can be several times too narrow.", "By the formula's charges, its Ir has four 5d electrons, and in an octahedron spin–orbit coupling usually leaves such an ion with no moment (J = 0). So the real crystal may well have no moments on Ir, and no order of them. In our tests K₂OsBr₆ and Ba₂YIrO₆ kept their moments even with the coupling, though both are really non-magnetic (Warzanowski et al., doi:10.1103/PhysRevB.108.125120, 2023; and Hammerath et al., arXiv:1707.06027, 2017)."]}, "run_times": {"this_property": ["r²SCAN single point with electric field gradients (32 atoms, 64 k-points, spin-polarised): 2.8 min on 4 vCPUs (Intel Xeon).", "r²SCAN single point (32 atoms, 64 k-points, spin-polarised): 41 s on 16 vCPUs (Intel Xeon).", "Together these used 22 vCPU-minutes."]}}